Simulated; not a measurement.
{"formula": "Zr3FeZn2", "space_group": "P4/mmm", "property": "orbital make-up of the electronic states", "method": {"name": "r²SCAN, with Löwdin's projections of the states", "program": "our DFT code", "known_error": "In our tests on 61 crystals, our DFT code and VASP agreed within 0.05 eV on a centre and 1 point on a share nine times in ten, but another choice of orbitals often changes a share by 10 to 60% of itself, and typically moves a centre by 0.1 eV, or by 0.3 for an early metal's d and 0.7 for a metal's p."}, "notes": ["Our DFT code projects the states on free atoms' orbitals, made orthogonal by Löwdin's method, and our own script averages over energy, so counts and shares are approximate.", "A shell's centre is the mean energy of the middle 80% of its filled states, over all its element's atoms, and its marks are the means around their 10% and 90% points. Its count includes its share of the bonds, so a formally empty shell has one too.", "In our tests against measurement (in arXiv:1505.05245 and arXiv:2007.11150), r²SCAN put the d states of Zn and Cd 1.6 to 3.2 eV too high.", "Energies are from the Fermi level, and states are counted down to −12 eV, or −17 for Zr 4d and Zn 3d. A shell may have gaps between its marks, so its centre is a mean and needn't be a level. Weight in a distant band can pull a mark far out, and the centre too.", "Densities of states are of both spins, and are converged to about 5%, except beside narrow peaks and in dips. Those at the Fermi level are averaged over about 0.1 eV, so beside a steep edge they take in its tail.", "The rest of the states lies in shells that aren't named, such as most elements' outer s, or in no orbital, as between the atoms. Most metals' empty p shells aren't projected on, so their neighbours' counts and shares take in part of that weight.", "The remaining notes are on the crystal's structure and ground state.", "r²SCAN puts the magnetic metals Cr, Fe and Co too low in energy beside many of their compounds, so one that has been made can seem unstable, most of all where that element is among its competing phases.", "r²SCAN can give a metal moments that are too large, or that the real one lacks, and can choose the wrong order."], "values": {"filled_shells": {"Zr 4d": {"electrons_per_atom": 3.4, "centre_eV": -1.86, "lower_mark_eV": -4.5, "upper_mark_eV": -0.4}, "Fe 3d": {"electrons_per_atom": 6.9, "centre_eV": -1.78, "lower_mark_eV": -3.0, "upper_mark_eV": -0.6}, "Zn 3d": {"electrons_per_atom": 9.9, "centre_eV": -7.25, "lower_mark_eV": -7.4, "upper_mark_eV": -7.1}}, "states_at_the_fermi_level_per_eV_per_atom": 0.58, "mean_states_per_eV_per_atom_in_ranges_from_the_fermi_level": {"−1.5 to 0 eV": 0.95, "−0.3 to 0 eV": 0.59, "0 to 0.3 eV": 0.47, "0 to 1.5 eV": 0.66}, "shares_at_the_fermi_level_percent": {"Zr 4d": 64, "Fe 3d": 15, "Zn 3d": 1, "the rest": 20}, "states_at_the_fermi_level_per_eV_per_atom_of_its_element": {"Zr 4d": 0.74, "Fe 3d": 0.54, "Zn 3d": 0.012}}, "structure": {"cell": {"a": 3.287, "c": 9.882}, "sites": [["Zr", "1a", 0, 0, 0], ["Zr", "2g", 0, 0, 0.3447], ["Fe", "1d", 0.5, 0.5, 0.5], ["Zn", "2h", 0.5, 0.5, 0.1715]], "relaxed_in": "r²SCAN", "starting_structure": "a calculated one from the Alexandria database"}, "ground_state": {"method": "r²SCAN", "program": "our DFT code", "energy_above_hull_meV_per_atom": 32, "magnetic_order": "antiferromagnetic"}, "notes_on_the_results": {"notes": ["Within 1.5 eV of the Fermi level the density of states, per eV and atom and averaged over about 0.1 eV, is highest (1.24) at −0.95 eV. It stays above half of that from −2.88 to −0.23 eV, which reaches beyond those 1.5 eV. Within 1.5 eV of the Fermi level it is lowest (0.45) at +0.20 eV."]}, "run_times": {"this_property": ["Our DFT code, r²SCAN single point with density of states (12 atoms, 363 k-points, 1,600-point k-mesh for the density of states, spin-polarised): 37 s on 16 vCPUs (AMD EPYC)."]}}